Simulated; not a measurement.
{"property": "hyperfine couplings of a paramagnetic defect, as ESR and ENDOR would see them", "host": "cubic BN", "formula": "BN", "defect": "S on a site of N next to a vacancy of B", "symbol": "S_N–v_B", "charge": -1, "spin_S": "1/2", "method": "Every coupling is calculated by DFT, and not measured, in the plane-wave PAW program VASP 6.6.1 (a patched build), with the tensors as in Szász, Hornos, Marsman and Gali (Phys. Rev. B 88, 075202). Each is under its method's name: the screened hybrid HSE06; DD-PBE0, an unscreened hybrid with a share of 1/ε∞ = 0.224 of exact exchange (with ε∞ from r²SCAN in our DFT code); the meta-GGA r²SCAN; or the GGA PBEsol. With less exact exchange a trapped carrier tends to spread further. The cell has 216 sites, on r²SCAN's lattice from our DFT code, with the Γ point alone, a cutoff of 400 eV and the PAW files B, N and S_GW. The starting structure and the spin came from an earlier search over sites, shapes and spins, in r²SCAN and HSE06 in our DFT code. HSE06 relaxed it at that spin, aiming at forces under 0.05 eV/Å. Each method was then made self-consistent at that one structure and spin, from HSE06's orbitals. The contact term includes VASP's perturbative term for the core's polarisation at B and N, which VASP finds with a GGA's potential in every method. It leaves out the frozen core's polarisation at S. The calculation is scalar-relativistic, with no spin–orbit coupling, and so has no g shift and no orbital term. It has no vibrations either. Nuclear spins, moments and abundances are from EasySpin's table, after Stone (IAEA INDC(NDS)-0658 and 0650).", "lab_check": "For nuclei other than transition-metal guests' own, the method passed its check against 73 measured couplings of 45 centres: HSE06's median error in a coupling's size was 7%, with 65 within 30%. DD-PBE0's was 7%, r²SCAN's 10% and PBEsol's 19%. HSE06's median error in 16 measured quadrupole couplings' sizes was 8%, and 58 of 71 centres had the point group of their source's model. Signs weren't checked, and many of the measured values were read from abstracts or from others' tables. Another 8 measured centres have no finished calculation.", "known_error": "In tests in HSE06 on a few centres, the largest coupling of the atom with the most spin changed by up to 7% in a cell twice as large (5 centres, in SiC, AlN, Si₃N₄ and HfO₂), by up to 3% with a higher cutoff and finer grids (9 centres), and by under 1% when relaxed further (10). In the first two of those tests, weaker couplings changed by up to 11% and 6%. All of those were at the Γ point. For five more centres in smaller cells of InGaZnO₄, In₂O₃ and ZnO, three of them at a mean-value point, the higher cutoff and finer grids changed none by over 4%. In narrower gaps the spin reaches further, and the errors are larger: for Se⁺ in Si, in PBEsol, 512 sites on a mesh changed the nearest Si's coupling by about 20%, and a weaker one by over a factor of two. Each PAW file was tested on a few small radicals or free ions, against all-electron X2C in PySCF in the same functional, with the coupling's operator by our own code. Each isotope below has VASP's error in a for the worst test with s-like spin, and for the worst with pure p or d spin, whose a comes from polarisation alone, where there was such a test. Those errors are percentages of the all-electron HSE06 value, and a positive one lies on the side away from zero. With p or d spin, much of r²SCAN's and PBEsol's difference from HSE06 in a is this error in the core's treatment, so b and the atoms' spins compare the functionals more fairly. The field gradients weren't tested in that way. Quadrupole couplings of B, Zn, Ga, Ge and In may be somewhat off. Searching 61 defects again, with three times the random moves, found a lower state at 7 of their 183 stable charges (4%).", "definitions": "Couplings are for H = S·A·I, with the state's whole spin S, and include the sign of the isotope's magnetic moment. The isotropic part a is the contact term. The axial part b is half of the dipolar principal value of largest size, so an axial tensor has a + 2b along its axis and a − b across it. At g = 2, 28.0 MHz splits a line by 1 mT. Vzz is the electric field gradient's principal value of largest size, and η is |Vxx − Vyy|/|Vzz|. In the methods other than HSE06, b and Vzz are from the principal values whose axes lie nearest to HSE06's. An atom's spin is the net spin, in electrons, of all the space that is nearer to it than to any other atom, so a vacancy's is shared among its neighbours. The parts by angular momentum are those within its PAW sphere, which misses much of a diffuse orbital and can take in some of a neighbour's. Places are in Å from the defect's middle. They and the axes are in the Cartesian frame of the primitive cell below. A small v is a vacancy.", "structure_in_HSE06": {"in_words": "One S lies 0.39 Å from a 4-fold site of N, with 3 B at 1.84 Å and 3 N at 2.35 Å. A 4-fold site of B is empty, 1.17 Å from the S.", "atoms_as_element_x_y_z_spin": ["S 0.34 -0.34 -0.34 0.33", "N -1.30 1.30 -0.69 0.16", "N 0.69 1.30 1.30 0.16", "N -1.30 -0.69 1.30 0.16", "B 1.51 0.46 -1.51 0.01", "B -0.46 -1.51 -1.51 0.01", "B 1.51 -1.51 0.46 0.01"]}, "spin_on_all_atoms_by_element": {"HSE06": {"B": 0.06, "N": 0.61, "S": 0.33}, "DD-PBE0": {"B": 0.06, "N": 0.61, "S": 0.32}, "r²SCAN": {"B": 0.06, "N": 0.63, "S": 0.31}, "PBEsol": {"B": 0.1, "N": 0.61, "S": 0.29}}, "isotopes": {"³³S": {"I": "3/2", "γ/2π_MHz/T": 3.272, "Q_barn": -0.0678, "natural_abundance_percent": 0.76, "tests_on_radicals": {"with s-like spin": {"all_electron_a_in_HSE06_MHz": 230, "VASP's_error_percent": {"HSE06": 1, "r²SCAN": -3, "PBEsol": 3}}, "with pure p spin": {"all_electron_a_in_HSE06_MHz": 34.3, "VASP's_error_percent": {"HSE06": -1, "r²SCAN": -18, "PBEsol": 18}}, "VASP's_error_in_b_in_HSE06_percent": 0}}, "¹⁴N": {"I": "1", "γ/2π_MHz/T": 3.078, "Q_barn": 0.02044, "natural_abundance_percent": 99.632, "tests_on_radicals": {"with s-like spin": {"all_electron_a_in_HSE06_MHz": 127, "VASP's_error_percent": {"HSE06": 2, "r²SCAN": 13, "PBEsol": 5}}, "with pure p spin": {"all_electron_a_in_HSE06_MHz": 26.2, "VASP's_error_percent": {"HSE06": 6, "r²SCAN": 67, "PBEsol": 22}}, "VASP's_error_in_b_in_HSE06_percent": 3}}, "¹¹B": {"I": "3/2", "γ/2π_MHz/T": 13.663, "Q_barn": 0.04059, "natural_abundance_percent": 80.1, "tests_on_radicals": {"with s-like spin": {"all_electron_a_in_HSE06_MHz": 375, "VASP's_error_percent": {"HSE06": 1, "r²SCAN": 2, "PBEsol": 4}}, "with pure p spin": {"all_electron_a_in_HSE06_MHz": -22.0, "VASP's_error_percent": {"HSE06": 99, "r²SCAN": -81, "PBEsol": 5}}, "VASP's_error_in_b_in_HSE06_percent": 2}}}, "about_the_shells": "No symmetry was imposed on the runs. The approximate point group has those of the crystal's operations that keep the nearby atoms within 0.07 Å (0.2 Å in a flexible network, if its bonds match), and the main spins and their couplings within 15%, in HSE06 or on a mesh if one was run. Spins and tensors are averaged over it, since the supercell and its k-point often have less symmetry than the defect. Where they split like nuclei by more than that, the group found is too low. A shell is the nuclei of one element that lie about as far from the defect's middle and whose principal values match within about 5% of the largest, by symmetry or by chance. Its values are their mean, and its place, neighbours and axis are those of one of them. Only the defect's own atoms, those with the most spin and the most strongly coupled are given, and none that lies nearly as close to the defect's image in the next cell. The values are for one frozen structure, whose spin can be gathered on fewer atoms than ESR finds. A real centre that hops or tunnels between like distortions shows their average, and one on another of the host's sites may differ.", "approximate_point_group": "C3v", "shells": [{"nucleus": "³³S", "count": 1, "role": "the defect's own and the one with the most spin in HSE06", "place_Å": "0.34 -0.34 -0.34", "neighbours": "3 B at 1.84 Å", "spin_on_each_atom": {"HSE06": 0.325, "DD-PBE0": 0.322, "r²SCAN": 0.311, "PBEsol": 0.29}, "spin_in_its_sphere_in_HSE06": {"s": 0.083, "p": 0.222, "d": -0.005}, "isotropic_a_MHz": {"HSE06": 431, "DD-PBE0": 426, "r²SCAN": 421, "PBEsol": 390}, "axial_b_MHz": {"HSE06": 34.8, "DD-PBE0": 34.4, "r²SCAN": 32.0, "PBEsol": 30.2}, "principal_values_in_HSE06_MHz": [501, 396, 396], "axis_of_b_in_HSE06": "0.58 -0.58 -0.58", "quadrupole_coupling_eQVzz/h_MHz": {"HSE06": -7.14, "DD-PBE0": -6.97, "r²SCAN": -5.9, "PBEsol": -5.72}, "η_in_HSE06": 0.0}, {"nucleus": "¹⁴N", "count": 3, "place_Å": "-1.30 1.30 -0.69", "from_the_nearest_atom_with_the_most_spin_Å": 2.35, "neighbours": "3 B at 1.49 to 1.51 Å", "spin_on_each_atom": {"HSE06": 0.156, "DD-PBE0": 0.156, "r²SCAN": 0.158, "PBEsol": 0.149}, "spin_in_its_sphere_in_HSE06": {"s": 0.01, "p": 0.113}, "isotropic_a_MHz": {"HSE06": 25.0, "DD-PBE0": 24.4, "r²SCAN": 26.3, "PBEsol": 18.8}, "core's_part_of_a_in_HSE06_MHz": -8.34, "axial_b_MHz": {"HSE06": 8.76, "DD-PBE0": 8.72, "r²SCAN": 8.87, "PBEsol": 7.95}, "principal_values_in_HSE06_MHz": [42.5, 16.3, 16.2], "axis_of_b_in_HSE06": "-0.66 0.66 -0.35", "quadrupole_coupling_eQVzz/h_MHz": {"HSE06": -2.06, "DD-PBE0": -2.06, "r²SCAN": -2.05, "PBEsol": -1.92}, "η_in_HSE06": 0.13}, {"nucleus": "¹⁴N", "count": 3, "place_Å": "2.36 -2.36 -0.55", "from_the_nearest_atom_with_the_most_spin_Å": 2.87, "neighbours": "4 B at 1.57 Å", "spin_on_each_atom": {"HSE06": 0.018, "DD-PBE0": 0.018, "r²SCAN": 0.018, "PBEsol": 0.018}, "spin_in_its_sphere_in_HSE06": {"s": 0.002, "p": 0.012}, "isotropic_a_MHz": {"HSE06": 4.06, "DD-PBE0": 4.03, "r²SCAN": 4.61, "PBEsol": 3.69}, "core's_part_of_a_in_HSE06_MHz": -0.95, "axial_b_MHz": {"HSE06": 1.09, "DD-PBE0": 1.09, "r²SCAN": 1.15, "PBEsol": 1.09}, "principal_values_in_HSE06_MHz": [6.25, 2.97, 2.97], "axis_of_b_in_HSE06": "0.67 -0.67 -0.33", "quadrupole_coupling_eQVzz/h_MHz": {"HSE06": 0.21, "DD-PBE0": 0.21, "r²SCAN": 0.21, "PBEsol": 0.19}, "η_in_HSE06": 0.67}, {"nucleus": "¹¹B", "count": 6, "place_Å": "1.48 0.37 2.15", "from_the_nearest_atom_with_the_most_spin_Å": 2.83, "neighbours": "4 N at 1.49 to 1.58 Å", "spin_on_each_atom": {"HSE06": -0.002, "DD-PBE0": -0.002, "r²SCAN": -0.003, "PBEsol": -0.001}, "spin_in_its_sphere_in_HSE06": {"s": -0.001, "p": -0.003}, "isotropic_a_MHz": {"HSE06": -4.95, "DD-PBE0": -4.84, "r²SCAN": -5.81, "PBEsol": -3.79}, "core's_part_of_a_in_HSE06_MHz": 0.52, "axial_b_MHz": {"HSE06": 0.92, "DD-PBE0": 0.92, "r²SCAN": 0.91, "PBEsol": 0.87}, "principal_values_in_HSE06_MHz": [-6.17, -5.57, -3.1], "axis_of_b_in_HSE06": "0.65 -0.23 0.72", "quadrupole_coupling_eQVzz/h_MHz": {"HSE06": -0.93, "DD-PBE0": -0.93, "r²SCAN": -0.94, "PBEsol": -0.88}, "η_in_HSE06": 0.27}, {"nucleus": "¹⁴N", "count": 3, "place_Å": "-3.06 -0.58 3.06", "from_the_nearest_atom_with_the_most_spin_Å": 4.81, "neighbours": "4 B at 1.55 to 1.60 Å", "spin_on_each_atom": {"HSE06": 0.013, "DD-PBE0": 0.013, "r²SCAN": 0.014, "PBEsol": 0.014}, "spin_in_its_sphere_in_HSE06": {"s": 0.001, "p": 0.009}, "isotropic_a_MHz": {"HSE06": 3.4, "DD-PBE0": 3.4, "r²SCAN": 3.94, "PBEsol": 3.29}, "core's_part_of_a_in_HSE06_MHz": -0.67, "axial_b_MHz": {"HSE06": 0.8, "DD-PBE0": 0.8, "r²SCAN": 0.87, "PBEsol": 0.83}, "principal_values_in_HSE06_MHz": [5.0, 2.62, 2.6], "axis_of_b_in_HSE06": "0.69 0.24 -0.69", "quadrupole_coupling_eQVzz/h_MHz": {"HSE06": -0.25, "DD-PBE0": -0.25, "r²SCAN": -0.24, "PBEsol": -0.22}, "η_in_HSE06": 0.03}, {"nucleus": "¹¹B", "count": 3, "place_Å": "1.51 -1.51 0.46", "from_the_nearest_atom_with_the_most_spin_Å": 1.84, "neighbours": "3 N at 1.54 to 1.57 Å and 1 S at 1.84 Å", "spin_on_each_atom": {"HSE06": 0.014, "DD-PBE0": 0.014, "r²SCAN": 0.012, "PBEsol": 0.018}, "spin_in_its_sphere_in_HSE06": {"p": 0.001}, "isotropic_a_MHz": {"HSE06": -3.13, "DD-PBE0": -2.82, "r²SCAN": -3.41, "PBEsol": 0.85}, "core's_part_of_a_in_HSE06_MHz": -0.16, "axial_b_MHz": {"HSE06": 1.37, "DD-PBE0": 1.38, "r²SCAN": 1.25, "PBEsol": 1.51}, "principal_values_in_HSE06_MHz": [-4.71, -4.29, -0.4], "axis_of_b_in_HSE06": "0.58 -0.58 0.58", "quadrupole_coupling_eQVzz/h_MHz": {"HSE06": -0.34, "DD-PBE0": -0.33, "r²SCAN": -0.31, "PBEsol": -0.28}, "η_in_HSE06": 0.24}, {"nucleus": "¹¹B", "count": 3, "place_Å": "-2.11 2.11 0.30", "from_the_nearest_atom_with_the_most_spin_Å": 3.52, "neighbours": "4 N at 1.51 to 1.60 Å", "spin_on_each_atom": {"HSE06": 0.007, "DD-PBE0": 0.007, "r²SCAN": 0.007, "PBEsol": 0.009}, "spin_in_its_sphere_in_HSE06": {"p": 0.002}, "isotropic_a_MHz": {"HSE06": 0.0, "DD-PBE0": 0.15, "r²SCAN": -0.83, "PBEsol": 0.99}, "core's_part_of_a_in_HSE06_MHz": -0.18, "axial_b_MHz": {"HSE06": 1.46, "DD-PBE0": 1.47, "r²SCAN": 1.5, "PBEsol": 1.41}, "principal_values_in_HSE06_MHz": [2.93, -1.85, -1.07], "axis_of_b_in_HSE06": "-0.49 0.49 0.72", "quadrupole_coupling_eQVzz/h_MHz": {"HSE06": -0.8, "DD-PBE0": -0.8, "r²SCAN": -0.81, "PBEsol": -0.75}, "η_in_HSE06": 0.34}, {"nucleus": "¹¹B", "count": 3, "place_Å": "-0.33 3.94 3.94", "from_the_nearest_atom_with_the_most_spin_Å": 6.09, "neighbours": "4 N at 1.55 to 1.57 Å", "spin_on_each_atom": {"HSE06": 0.002, "DD-PBE0": 0.002, "r²SCAN": 0.002, "PBEsol": 0.002}, "spin_in_its_sphere_in_HSE06": {"p": 0.001}, "isotropic_a_MHz": {"HSE06": 1.11, "DD-PBE0": 1.13, "r²SCAN": 1.34, "PBEsol": 1.31}, "core's_part_of_a_in_HSE06_MHz": -0.17, "axial_b_MHz": {"HSE06": 0.34, "DD-PBE0": 0.34, "r²SCAN": 0.37, "PBEsol": 0.37}, "principal_values_in_HSE06_MHz": [1.78, 0.8, 0.74], "axis_of_b_in_HSE06": "-0.39 0.65 0.65", "quadrupole_coupling_eQVzz/h_MHz": {"HSE06": -0.22, "DD-PBE0": -0.22, "r²SCAN": -0.22, "PBEsol": -0.2}, "η_in_HSE06": 0.34}], "agreement_between_methods": {"about": "Each is against HSE06. The overlap is 1 − Σ|s − s′|/Σ(|s| + |s′|) over all atoms, and is 1 where their spins are the same. The counts and the mean are over the shells above that have a principal value of 5 MHz or more in HSE06, and the mean is of the changes' sizes, in the principal value whose axis lies nearest to that of HSE06's largest. DD-PBE0 has nearly HSE06's share of exact exchange in this host, so their agreement is little test.", "DD-PBE0": {"overlap_of_the_atoms'_spins": 1.0, "shells_with_the_same_sign_of_a": "4 of 4", "same_strongest_shell": true, "mean_change_in_the_largest_principal_value_percent": 1}, "r²SCAN": {"overlap_of_the_atoms'_spins": 0.98, "shells_with_the_same_sign_of_a": "4 of 4", "same_strongest_shell": true, "mean_change_in_the_largest_principal_value_percent": 8}, "PBEsol": {"overlap_of_the_atoms'_spins": 0.94, "shells_with_the_same_sign_of_a": "4 of 4", "same_strongest_shell": true, "mean_change_in_the_largest_principal_value_percent": 13}}, "host_crystal": {"space_group": "F-43m", "primitive_cell_Å": ["1.8049 -1.8049 0.0000", "-1.8049 0.0000 -1.8049", "1.8049 1.8049 0.0000"], "supercell_matrix": [[-3, 0, 3], [-3, 0, -3], [-3, -6, -3]], "nearest_image_Å": 10.8}, "run_times": ["a rough start in PBEsol or PBEsol+U, an HSE06 relaxation, and the couplings in HSE06 and then in the three other methods, in VASP (215 atoms): 2,323 s on 16 vCPUs (Intel Xeon)."]}